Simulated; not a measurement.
{"formula": "Nb3Si(PO4)6", "space_group": "R3", "property": "electric field gradients and quadrupole couplings", "method": {"name": "r²SCAN", "program": "dft", "known_error": "In our tests on 74 crystals, none a known magnet or with a U, 83 quadrupole couplings lay typically 10% from the measured ones, but small ones can be far off, and in four salts with nearly degenerate d orbitals Fe's Mössbauer splittings were mostly 1.6 to 3 times too large."}, "notes": ["The gradients are for atoms at rest. Vzz is the tensor's principal value of largest size. A coupling is the size of eQVzz/h, for the isotope's tabulated quadrupole moment Q (Stone, IAEA, INDC(NDS)-0833, 2021). A site's number counts its element's sites in the structure's order.", "The gradients are those of the magnetic state, whose order, uneven filling of the orbitals or slight distortion can give a site a gradient or an asymmetry that the structure's symmetry forbids. Where it makes a site's atoms differ, the largest is given. An NQR line leaves out the hyperfine field of that order, which would split it.", "The remaining notes are on the crystal's structure and ground state.", "r²SCAN can choose the wrong magnetic order, or give one to a crystal that really has none."], "caution": "The crystal's structure or ground state is in some doubt; see the notes after the results.", "structure": {"cell": {"a": 8.557, "c": 21.69}, "sites": [["Nb", "3a", 0, 0, 0], ["Nb", "3a", 0, 0, 0.2176], ["Nb", "3a", 0, 0, 0.498], ["Si", "3a", 0, 0, 0.7158], ["P", "9b", 0.0527, 0.3614, 0.7754], ["P", "9b", 0.0632, 0.6719, 0.2794], ["O", "9b", 0.0081, 0.1917, 0.0528], ["O", "9b", 0.036, 0.8389, 0.5542], ["O", "9b", 0.0172, 0.1726, 0.7645], ["O", "9b", 0.061, 0.8472, 0.2718], ["O", "9b", 0.153, 0.4629, 0.1175], ["O", "9b", 0.1505, 0.684, 0.6185], ["O", "9b", 0.1692, 0.4439, 0.8325], ["O", "9b", 0.1711, 0.6834, 0.3363]], "relaxed_in": "r²SCAN", "starting_structure": "a guess, made by putting other elements into another crystal's structure, and relaxing or resizing it with learned potentials"}, "values": {"sites": {"Nb1": {"Vzz_1e21_V_per_m2": 2.75, "asymmetry": 0.0, "Vzz_axis": "along c", "isotope": "93Nb", "quadrupole_coupling_size_MHz": 21.3, "highest_NQR_line_MHz": 3.55}, "Nb2": {"Vzz_1e21_V_per_m2": -13.8, "asymmetry": 0.0, "Vzz_axis": "along c", "isotope": "93Nb", "quadrupole_coupling_size_MHz": 107, "highest_NQR_line_MHz": 17.8}, "Nb3": {"Vzz_1e21_V_per_m2": 2.77, "asymmetry": 0.0, "Vzz_axis": "along c", "isotope": "93Nb", "quadrupole_coupling_size_MHz": 21.4, "highest_NQR_line_MHz": 3.57}, "Si": {"Vzz_1e21_V_per_m2": 0.032, "asymmetry": 0.0}, "P1": {"Vzz_1e21_V_per_m2": -1.98, "asymmetry": 0.21}, "P2": {"Vzz_1e21_V_per_m2": -1.46, "asymmetry": 0.17}, "O1": {"Vzz_1e21_V_per_m2": 9.52, "asymmetry": 0.08, "isotope": "17O", "quadrupole_coupling_size_MHz": 5.89, "highest_NQR_line_MHz": 1.77}, "O2": {"Vzz_1e21_V_per_m2": 9.64, "asymmetry": 0.04, "isotope": "17O", "quadrupole_coupling_size_MHz": 5.97, "highest_NQR_line_MHz": 1.79}, "O3": {"Vzz_1e21_V_per_m2": 13.0, "asymmetry": 0.11, "isotope": "17O", "quadrupole_coupling_size_MHz": 8.02, "highest_NQR_line_MHz": 2.4}, "O4": {"Vzz_1e21_V_per_m2": 9.48, "asymmetry": 0.1, "isotope": "17O", "quadrupole_coupling_size_MHz": 5.87, "highest_NQR_line_MHz": 1.76}, "O5": {"Vzz_1e21_V_per_m2": 9.31, "asymmetry": 0.08, "isotope": "17O", "quadrupole_coupling_size_MHz": 5.76, "highest_NQR_line_MHz": 1.73}, "O6": {"Vzz_1e21_V_per_m2": 9.31, "asymmetry": 0.04, "isotope": "17O", "quadrupole_coupling_size_MHz": 5.77, "highest_NQR_line_MHz": 1.73}, "O7": {"Vzz_1e21_V_per_m2": 9.76, "asymmetry": 0.11, "isotope": "17O", "quadrupole_coupling_size_MHz": 6.04, "highest_NQR_line_MHz": 1.81}, "O8": {"Vzz_1e21_V_per_m2": 13.1, "asymmetry": 0.09, "isotope": "17O", "quadrupole_coupling_size_MHz": 8.11, "highest_NQR_line_MHz": 2.43}}}, "ground_state": {"method": "r²SCAN", "program": "dft", "energy_above_hull_meV_per_atom": 3, "magnetic_order": "ferromagnetic", "kind_of_order_is_decided_in_this_method": false}, "notes_on_the_results": {"notes": ["By Löwdin's projections, Nb1's d orbitals hold 2.91 electrons, and dxy + dx²−y² − (dxz + dyz)/2 − dz² is −0.03, with z along the axis of Vzz; Nb2's d orbitals hold 3.00 electrons, and dxy + dx²−y² − (dxz + dyz)/2 − dz² is −0.55, with z along the axis of Vzz; Nb3's d orbitals hold 2.89 electrons, and dxy + dx²−y² − (dxz + dyz)/2 − dz² is +0.03, with z along the axis of Vzz. These counts move charge from anions to cations, so they compare only between sites with like neighbours, and to about 0.03 electron. A positive imbalance makes Vzz more positive, but uneven p orbitals, which aren't counted, often outweigh it.", "The remaining notes are on the crystal's structure and ground state.", "The magnetic order is undecided, since the lowest states are too close to rank with confidence. The spins lie 8.6 Å or more apart and hardly couple, so they would be paramagnetic at all but the lowest temperatures.", "Without a U, the gap in r²SCAN of a compound with moments on an open d shell can be several times too narrow."]}, "run_times": {"this_property": ["r²SCAN single point with electric field gradients (34 atoms, 98 k-points, spin-polarised): 45 s on 16 vCPUs (AMD EPYC).", "r²SCAN single point (34 atoms, 98 k-points, spin-polarised): 56 s on 16 vCPUs (AMD EPYC).", "Together these used 27 vCPU-minutes."]}}